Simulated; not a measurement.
{"formula": "Ti2Ni9In", "space_group": "P4/mmm", "property": "magnetic ground state among collinear orders", "method": {"name": "r²SCAN", "program": "dft", "known_error": "On metals of V to Ni other than oxides and halides in our tests, it told rightly whether a magnet has a net moment or is an antiferromagnet in 82 of 96, made strong magnets' net moments 14% too large on average, and gave moments to 13 of 22 that have no magnetic order. Its competing phases and elements may have used any of our builds. Put on one zero, their energies agreed within 0.13 meV per atom in nine of ten, but about one magnetic run in fifty ended in another state."}, "notes": ["The moments are spins alone, and a site's is that within a sphere whose radius is about 0.4 of its atom's shortest bond.", "A label such as Ni1 counts that element's sites, in the structure's order.", "Moments that are too large can reverse the polarisation's sign, as they do in iron.", "In our tests r²SCAN made most magnetic metals' net moments too large, a few by over half. A weak moment can be several times too large, and even a large one may not be real."], "caution": "Some of these results are doubtful; see the notes after them.", "structure": {"cell": {"a": 3.614, "c": 10.822}, "sites": [["Ti", "2g", 0, 0, 0.3351], ["Ni", "1c", 0.5, 0.5, 0], ["Ni", "2e", 0, 0.5, 0.5], ["Ni", "2h", 0.5, 0.5, 0.3375], ["Ni", "4i", 0, 0.5, 0.1772], ["In", "1a", 0, 0, 0]], "relaxed_in": "r²SCAN", "starting_structure": "a calculated one from the Alexandria database"}, "values": {"magnetic_order": "ferromagnetic", "kind_of_order_is_decided_in_this_method": false, "net_moment_μB_per_formula_unit": 0.48, "magnetisation_T": 0.039, "site_moments_μB": {"Ti": -0.05, "Ni1": 0.06, "Ni2": 0.04, "Ni3": 0.1, "Ni4": 0.09}, "spin_polarisation_at_fermi_level_percent": -62, "list_of_orders": [{"order": "parallel spins", "energy_meV_per_magnetic_atom": 0}, {"order": "no moments", "energy_meV_per_magnetic_atom": 1.0}]}, "ground_state": {"method": "r²SCAN", "program": "dft", "energy_above_hull_meV_per_atom": 18}, "notes_on_the_results": {"notes": ["By their coarse meshes of k-points, the list's energies can be several meV off.", "The polarisation is averaged over about 0.1 eV, and is negative since it favours the minority spin.", "The magnetic order is undecided, since no order with opposed spins was tried. The values are for parallel spins. DFT often gives a metal weak moments that the real one lacks, so this one's may not be real.", "This is the lowest state found from two collinear starts. The list's distances and energies, per magnetic atom, are from rougher runs with fewer k-points, on the structure relaxed from parallel spins. With the full k-points, and relaxed only where that promised a gain, the best other state lies 1.1 meV per magnetic atom higher. The atoms that count as magnetic here are 7/9 of the Ni."]}}